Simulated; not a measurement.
{"formula": "Na2BiAcF8", "space_group": "Pmmm", "property": "effective masses", "method": {"name": "r²SCAN without spin–orbit coupling or phonons, as the bare bands' conductivity masses, averaged over each edge's carriers at 300 K", "program": "The DFT code and BoltzTraP2 26.3.1"}, "notes": ["A carrier's mass is the harmonic mean over directions.", "The distance to the next band is the least at one k-point, among the states within 0.1 eV of the edge.", "Spin–orbit coupling on its heavy atoms can change the masses markedly.", "Values are capped at 50 mₑ. A heavier mass is only rough, and the interpolation's noise can make it far too light.", "Coordinates of k are in the reciprocal axes of the conventional cell.", "The remaining notes are on the crystal's structure and ground state.", "Without spin–orbit coupling, the gap in r²SCAN of a compound of Pb, Bi or Po can be far wider than the real one, as it is in PbTe and Bi₂Te₃.", "With spin–orbit coupling a gap in r²SCAN is usually too narrow, so it needn't be nearer the real one than the gap without."], "caution": "Some of these results are doubtful; see the notes after them.", "values": {"electron_mass_mₑ": 0.99, "electron_masses_by_direction_mₑ": {"along a": 0.62, "along b": 0.97, "along c": 2.5}, "electron_density_of_states_mass_mₑ": 1.1, "effective_density_of_conduction_states_at_300_K_per_cm3": 2.8e+19, "conduction_bottom_at": "zone-boundary point k = (0, 0.5, 0.5)", "distance_to_the_next_conduction_band_eV": 0.91, "hole_mass_mₑ": 3.1, "hole_masses_by_direction_mₑ": {"along a": 1.5, "along b": 3.2, "along c": "over 50"}, "hole_density_of_states_mass_mₑ": 4.5, "effective_density_of_valence_states_at_300_K_per_cm3": 2.4e+20, "valence_top_at": "zone-boundary point k = (0.5, 0.5, 0)", "distance_to_the_next_valence_band_eV": 1.2}, "structure": {"cell": {"a": 4.044, "b": 5.599, "c": 8.048}, "sites": [["Na", "2q", 0, 0, 0.2356], ["Bi", "1f", 0.5, 0.5, 0], ["Ac", "1h", 0.5, 0.5, 0.5], ["F", "2m", 0, 0.2666, 0], ["F", "2n", 0, 0.2469, 0.5], ["F", "4v", 0.5, 0.2557, 0.238]], "relaxed_in": "r²SCAN", "starting_structure": "a calculated one from the Alexandria database"}, "ground_state": {"method": "r²SCAN", "program": "dft", "energy_above_hull_meV_per_atom": 44, "magnetic_order": "none"}, "notes_on_the_results": {"notes": ["Holes, whose edge lies at the zone-boundary point k = (0.5, 0.5, 0): 1.53 mₑ along a, 3.17 along b and 380 along c, with a harmonic mean of 3.10. Their density-of-states mass, with all bands and valleys, is 4.54 mₑ. At the edge's own wavevector, the next band lies 1.34 eV lower. Among the states within 0.1 eV of the edge, that vertical distance falls to about 1.20 eV."], "on_the_method": {"known_error": "We have no test on bands as narrow as its holes', whose masses depend strongly on the functional, and whose real carriers often hop as small polarons."}}, "run_times": {"this_property": ["r²SCAN single point with band energies (12 atoms, 48 k-points, bands at 64 k-points): 22 s on 4 vCPUs (Intel Xeon).", "r²SCAN single point with band energies, 4 runs (12 atoms, 48 k-points): from 7 s (bands at 247 k-points) to 17 s (bands at 255 k-points) on 16 vCPUs, summing to 47 s.", "BoltzTraP2, band interpolation and Boltzmann transport (12 atoms, 2 bands, 526 irreducible k-points): 5 s on 4 vCPUs (Intel Xeon).", "Together these used 14 vCPU-minutes."]}}